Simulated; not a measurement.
{"formula": "BaMgAu2Zn", "space_group": "I-4m2", "property": "relaxed structure and formation energy", "method": {"name": "r²SCAN", "program": "our DFT code", "known_error": "On alloys and other crystals with few anions or none in our tests, it missed measured formation enthalpies by 0.05 eV per atom and volumes by 1.5% on average. Its competing phases and elements may have used any of our builds. Put on one zero, their energies agreed within 0.13 meV per atom in nine of ten, but about one magnetic run in fifty ended in another state."}, "notes": ["A learned potential took the relaxation's first steps, and DFT finished it. No distortion of lower symmetry was looked for, except any that an order of spins or orbitals brings, so the crystal may be unstable against one.", "The values with spin–orbit coupling rest on a further run, with no atom moved. All the others leave it out. In our tests on six compounds, our DFT code and VASP differed by 0.01 eV per atom on average in the coupling's effect on the formation energy.", "The hull is built from a list of measured and predicted phases of these elements, in the same method. Most of those were relaxed by a learned potential and then loosely by DFT, which in a few left the potential's cell as it was.", "In our tests the cohesive energies of 22 transition metals missed by 0.4 eV per atom on average, and a compound carries its elements' errors in proportion.", "The states at the Fermi level are averaged over about 0.1 eV.", "The formation energy is relative to bcc Ba, hcp Mg, fcc Au and hcp Zn.", "Our list of phases has no other structure of this formula, so none was compared."], "values": {"formation_energy_eV_per_atom": -0.6, "energy_above_hull_meV_per_atom": 21, "cohesive_energy_eV_per_atom": 3.01, "band_gap_eV": 0.0, "states_at_fermi_level_per_eV_per_atom": 0.4, "unenhanced_sommerfeld_coefficient_mJ_per_K2_per_mol_of_atoms": 0.94, "density_g_per_cm3": 8.63, "volume_Å3_per_atom": 23.88, "magnetic_order": "none", "formation_energy_with_spin_orbit_eV_per_atom": -0.61, "band_gap_with_spin_orbit_eV": 0.0, "states_at_fermi_level_with_spin_orbit_per_eV_per_atom": 0.4, "dimensions_of_bonding": 3, "is_polar": false, "nearest_neighbours_Å": {"Au–Zn": 2.71, "Mg–Au": 2.71, "Ba–Au": 3.45}, "neighbours": {"Ba": "8 Au at 3.45 Å, 4 Mg at 3.79 Å and 4 Zn at 3.79 Å", "Mg": "4 Au at 2.71 Å, 4 Zn at 3.11 Å and 4 Ba at 3.79 Å [distorted cuboctahedron]", "Au": "2 Mg at 2.71 Å, 2 Zn at 2.71 Å, 1 Au at 3.02 Å and 4 Ba at 3.45 Å", "Zn": "4 Au at 2.71 Å, 4 Mg at 3.11 Å and 4 Ba at 3.79 Å [distorted cuboctahedron]"}, "lowest_mixture_of_other_formulas": [{"formula": "BaMgAu2Zn2", "space_group": "P-3m1", "share_of_atoms": 0.6, "formation_energy_eV_per_atom": -0.549, "structure_is_from": "Alexandria"}, {"formula": "BaMgAu2", "space_group": "Pnma", "share_of_atoms": 0.4, "formation_energy_eV_per_atom": -0.728, "structure_is_by_analogy": true}], "energy_above_that_mixture_meV_per_atom": 21}, "structure": {"cell": {"a": 4.395, "c": 12.364}, "sites": [["Ba", "2a", 0, 0, 0], ["Mg", "2c", 0, 0.5, 0.25], ["Au", "4e", 0, 0, 0.3781], ["Zn", "2d", 0, 0.5, 0.75]], "relaxed_in": "r²SCAN", "before_relaxation": {"source": "a calculated one from the Open Quantum Materials Database", "space_group": "I-4m2", "cell": {"a": 4.462, "c": 12.343}, "sites": [["Ba", "2a", 0, 0, 0], ["Mg", "2c", 0, 0.5, 0.25], ["Au", "4e", 0, 0, 0.3785], ["Zn", "2d", 0, 0.5, 0.75]]}}, "notes_on_the_results": {"notes": ["No lower state came from starting with parallel spins."]}, "run_times": {"relaxation_and_ground_state": ["The learned potential PET-MAD, first guess at the structure, which DFT may not use (5 atoms): 14 s on 4 vCPUs (AMD EPYC).", "Our DFT code, r²SCAN single point, 5 runs (5 atoms): from 8 s (256 k-points, light settings) to 17 s (800 k-points) on 4 vCPUs (AMD EPYC), summing to 61 s.", "Our DFT code, r²SCAN relaxation (5 atoms, 288 k-points, 6 steps): 20 s on 4 vCPUs (AMD EPYC).", "Our DFT code, r²SCAN relaxation (5 atoms, 800 k-points, 5 steps): 13 s on 16 vCPUs (AMD EPYC).", "Our DFT code, r²SCAN single point with band energies (5 atoms, 400 k-points, bands at 172 k-points): 25 s on 4 vCPUs (AMD EPYC).", "Our DFT code, r²SCAN single point with density of states (5 atoms, 147 k-points, 1,176-point k-mesh for the density of states): 16 s on 4 vCPUs (AMD EPYC).", "Our DFT code, r²SCAN+SOC single point with density of states (5 atoms, 147 k-points, 1,176-point k-mesh for the density of states): 18 s on 16 vCPUs (AMD EPYC).", "Together these used 17 vCPU-minutes."]}}